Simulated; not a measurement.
{"formula": "Rb2Hg2SnTe4", "space_group": "C2/m", "property": "self-trapping of a carrier as a small polaron", "of": {"carrier": "electron"}, "method": {"name": "r²SCAN+rVV10 supercell at one k-point, searched from several distortions in PBEsol, with the carrier's self-interaction avoided by taking its energy from an orbital of the distorted, neutral cell and its forces from a run with a twentieth of it", "program": "VASP 6.6.1, with our DFT code for the permittivities", "known_error": "In 34 cases in oxides and halides, of which only three were free holes, it agreed with measurement on whether a carrier traps itself."}, "notes": ["A starting distortion around a single atom was calculated for Hg and Sn, and for no other element.", "Only a few of the crystal's bonds and sites were distorted, so a trap elsewhere isn't ruled out.", "The values leave out spin–orbit coupling."], "caution": "The crystal's structure or ground state is in some doubt; see the notes after the results.", "structure": {"cell": {"a": 17.044, "b": 4.646, "c": 8.559, "beta": 109.46}, "sites": [["Rb", "4i", 0.1297, 0, 0.5712], ["Hg", "4i", 0.334, 0, 0.0225], ["Sn", "2a", 0, 0, 0], ["Te", "4i", 0.2006, 0, 0.1894], ["Te", "4i", 0.4922, 0, 0.2533]], "relaxed_in": "r²SCAN+rVV10", "starting_structure": "a calculated one from the Alexandria database"}, "values": {"trapping_energy_eV": 0.0}, "ground_state": {"method": "r²SCAN+rVV10", "program": "our DFT code", "energy_above_hull_meV_per_atom": 28, "magnetic_order": "none"}, "notes_on_the_results": {"notes": ["The supercell has 54 atoms, and its images lie 12.1 Å apart. In that cell, at one mean-value k-point, away from Γ, VASP relaxed four starting distortions with PBEsol, in which none bound the electron, and then the likeliest of them with r²SCAN+rVV10. In r²SCAN+rVV10, at that k-point, the undistorted cell's lowest empty orbital is 51% on Hg, 32% on Te and 14% on Sn, counting only what lies within spheres about the atoms, which would miss much of it if it is s-like.", "No self-trapped electron was found. From the likeliest starting structure it spread too far to count as localised in both functionals, even when the forces that it exerts on the atoms were artificially increased. So the trapping energy is given as 0. A large polaron, wider than the cell, isn't ruled out.", "The remaining notes are on the crystal's structure and ground state.", "In r²SCAN+rVV10, a gap as narrow as this crystal's is often half the real one, or less."]}, "run_times": {"this_property": ["Our DFT code, r²SCAN single point, 2 runs (9 atoms): 14 s (36 k-points) and 34 s (135 k-points) on 4 vCPUs (Intel Xeon).", "Our DFT code, r²SCAN single point with band energies, 2 runs (9 atoms, 80 k-points): 13 s (bands at 63 k-points) and 17 s (bands at 142 k-points) on 16 vCPUs (Intel Xeon).", "Our DFT code, r²SCAN single point with band energies (9 atoms, 80 k-points, bands at 30 k-points): 46 s on 4 vCPUs (Intel Xeon).", "Our DFT code, r²SCAN DFPT Γ-point phonons, permittivity and Born charges with their ground state (9 atoms, 80 k-points, 640-point k-mesh for the density and further k-points of its own for the field's response): 5.3 min on 16 vCPUs (Intel Xeon).", "Our DFT code, r²SCAN DFPT Γ-point phonons with their ground state (9 atoms, 288 k-points): 3.2 min on 16 vCPUs (Intel Xeon).", "pydefect, finite-size charge corrections: 4 s on 4 vCPUs (AMD EPYC)."]}}